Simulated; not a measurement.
{"material": "amorphous Ti₅₀Bi₄₅Ge₅ oxide", "nominal_atomic_percent": {"Bi": 16.22, "Ge": 1.8, "O": 63.96, "Ti": 18.02}, "how_its_cells_were_made": "The learned potential PET-MAD-S 1.6 cooled 6 melts of about 99 atoms (starting temperature 3300 to 3800 K) at 74 to 84 K/ps, with its pressure corrected to DFT's, to 45% of their starting temperature, and then to 300 K in a few ps. VASP, in r²SCAN+rVV10 without spin, then relaxed each glass's atoms and volume at 0 K. Springs kept the hot anions from pairing. So fast a quench leaves more disorder than a real glass has, and the composition may really crystallise or unmix.", "cell": "Number 6 of 6. One cell's values scatter about the glass's.", "atoms_in_the_cell": {"Bi": 16, "Ge": 2, "O": 64, "Ti": 18}, "structure": {"method": "A learned potential's quench, last relaxed in r²SCAN+rVV10 by our DFT code.", "cubic_cell_side_angstrom": 11.137, "positions_angstrom": {"Bi": [[9.49, 8.77, 5.57], [3.45, 0.63, 2.21], [6.53, 6.01, 6.67], [3.4, 4.58, 2.92], [6.03, 6.1, 0.24], [2.8, 9.65, 10.17], [3.56, 0.8, 7.25], [2.31, 8.22, 5.24], [9.65, 7.8, 9.28], [10.66, 10.95, 8.12], [8.16, 5.16, 3.72], [8.71, 1.98, 5.18], [10.29, 5.08, 7.61], [10.41, 2.03, 1.99], [3.96, 8.13, 2.34], [6.81, 3.02, 1.53]], "Ge": [[2.27, 6.52, 10.27], [6.12, 0.15, 0.02]], "O": [[7.69, 2.47, 8.95], [0.97, 5.38, 3.78], [9.54, 4.39, 5.63], [8.68, 1.09, 3.17], [2.3, 7.91, 8.8], [7.55, 0.0, 1.04], [8.04, 8.88, 8.45], [10.53, 9.65, 9.95], [2.03, 10.3, 1.04], [8.59, 8.7, 0.21], [6.55, 8.02, 5.51], [4.6, 10.67, 0.63], [9.7, 3.78, 3.24], [9.11, 9.5, 3.27], [3.23, 2.96, 7.25], [10.72, 8.23, 1.76], [4.01, 3.47, 9.91], [3.73, 6.01, 7.01], [1.84, 8.29, 2.98], [9.38, 6.91, 3.52], [0.99, 11.05, 3.28], [3.85, 6.48, 3.59], [1.82, 4.38, 8.84], [9.63, 4.68, 9.94], [4.49, 3.73, 4.54], [4.18, 9.24, 4.15], [5.94, 7.24, 8.26], [10.49, 2.91, 8.23], [5.35, 1.7, 2.8], [0.5, 6.5, 10.06], [0.43, 2.26, 4.32], [2.69, 7.86, 0.24], [4.22, 8.8, 6.77], [1.96, 10.23, 5.68], [6.12, 10.43, 7.13], [1.82, 1.82, 9.34], [6.73, 4.29, 10.7], [7.16, 3.13, 4.22], [6.83, 10.74, 9.66], [5.88, 1.89, 11.12], [8.72, 0.34, 7.44], [5.32, 1.52, 8.51], [3.86, 6.06, 9.57], [6.74, 1.8, 6.22], [10.38, 10.82, 5.53], [10.36, 10.88, 1.24], [2.8, 2.22, 1.02], [0.32, 3.16, 0.02], [5.59, 4.34, 8.08], [4.31, 0.96, 5.32], [7.73, 6.26, 1.6], [6.72, 10.66, 4.48], [10.72, 5.69, 1.56], [2.07, 5.03, 0.24], [8.86, 2.65, 0.57], [5.2, 4.8, 1.7], [6.93, 8.84, 2.29], [1.31, 1.33, 6.68], [10.56, 8.78, 7.49], [4.72, 8.93, 9.53], [0.11, 7.91, 4.78], [8.47, 6.26, 7.38], [0.89, 4.09, 6.31], [9.64, 0.88, 9.96]], "Ti": [[0.82, 0.39, 5.09], [1.27, 2.85, 7.81], [7.05, 0.93, 7.8], [7.69, 10.54, 2.97], [8.51, 8.01, 1.95], [0.65, 9.77, 2.05], [5.47, 2.25, 4.61], [0.09, 4.02, 4.67], [3.99, 7.52, 8.09], [5.77, 3.1, 9.45], [2.24, 3.09, 10.64], [5.57, 9.46, 5.43], [3.66, 4.54, 8.17], [9.28, 2.78, 9.87], [0.07, 6.93, 3.02], [9.25, 10.52, 11.04], [11.12, 5.02, 0.0], [6.33, 9.19, 8.5]]}}, "density": {"method": "The volume that VASP's r²SCAN+rVV10 gave after the learned potential's quench.", "known_error": "It was 4% from the measured density (root mean square) in 45 oxide glasses and dense films.", "g_per_cm3": 6.46}, "thermal_conductivity": {"method": "Calculated by the harmonic theory of Allen and Feldman, in r²SCAN+rVV10 without spin, by our plane-wave PAW DFT code. That relaxed the cell's atoms again at its volume, to 0.003 eV/Å, and found its force constants by perturbation theory, at 500 eV and Γ. They were interpolated to 4×4×4 wavevectors, with the long-ranged forces of the Born charges. A mode's diffusivity sums its couplings to the others by the heat flux, and we gave that sum's delta function a Gaussian's standard deviation of 1.1 meV, which is four spacings of the lower half of the modes. The modes have Bose–Einstein statistics, and the structure is frozen at every temperature. Anharmonicity, the long free paths of sound waves, any electrons' heat and a film's interfaces are left out.", "known_error": "It usually reads low, and it failed its check on films. For about 55 bulk oxide glasses at room temperature, it gave a median 0.8 of the measured value, and 0.65 to 1.1 for eight in ten. About a quarter of those were measured as diffusivities, which we multiplied by our own heat capacities. For 19 oxide and nitride films the median was 0.8 too, but that range was 0.5 to 1.6, and it predicted the changes between one laboratory's films no better than assuming none. In–Zn and In–Ga–Zn oxides read 0.45 to 0.75, and no oxide of Hf or Zr could be checked. Other temperatures are nearly unchecked, and the cold values can be much lower still, as Si₃N₄'s was at 100 K.", "cautions": ["Some of these results are doubtful; see the notes after them."], "at_300_k_w_per_m_k": 0.719, "along_x_y_and_z_at_300_k_w_per_m_k": [0.67, 0.731, 0.755], "by_temperature_w_per_m_k": {"100 K": 0.334, "150 K": 0.478, "200 K": 0.586, "250 K": 0.663, "300 K": 0.719, "400 K": 0.788, "500 K": 0.827, "600 K": 0.85}, "notes_on_the_results": {"cautions": ["In this cell, some interpolated modes away from Γ are imaginary, and are left out."]}}, "dielectric_response": {"method": "Perturbation theory in r²SCAN+rVV10 by our DFT code, on a shifted 2×2×2 mesh, with the ions' part from the harmonic modes at Γ. One soft mode can dominate that part in a cell.", "known_error": "These weren't themselves checked against measurements. In 356 oxide cells both constants were a median 2% above those of a method in VASP, whose static constant erred by about 25% against measured oxides. That one was 1.6 to 1.8 times too high for five of nine films with much La or Zr, and only 0.4 to 0.6 of the four highest measured constants, those of Nb₂O₅, SrTa₂O₆, LaLuO₃ and a bismuth borate.", "electronic_dielectric_constant": 5.39, "static_dielectric_constant": 30.8, "mean_born_charges_e": {"Bi": 4.31, "Ge": 3.82, "O": -2.64, "Ti": 5.13}}, "run_times": ["r²SCAN+rVV10 relaxation, perturbation theory with a field and Allen–Feldman sums in our DFT code (100 atoms): 637 s on 16 vCPUs (AMD EPYC)."]}